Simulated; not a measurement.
{"formula": "IrP2", "space_group": "P2_1/c", "property": "point defect", "of": {"defect": "O on P's site", "site": ["P", "4e", 0.3422, 0.6183, 0.1298]}, "method": {"name": "DD-RSH-CAM supercell at one k-point, with the atoms held where r²SCAN left them after a search in PBEsol, and corrected for its size", "program": "VASP 6.6.1, with our DFT code for the band gap and the permittivities, our DFT code for the step to the valence-band top, and pydefect 0.10.1 for the correction", "known_error": "Seventeen donors' levels were 0.19 eV from measured ones on average, but the six deeper than 0.1 eV were 0.4 off and the worst 1.7. Any check of this hybrid's levels against measurement, here or in the notes, used r²SCAN's step from the supercell's highest filled level to the valence-band top. None was repeated with the hybrid's own step, which is used here. That step is calculated in our DFT code, and is taken to be the same in VASP."}, "notes": ["Each charge's spin was chosen at a k-point that splits degenerate levels, and in PBEsol unless another came close there, so a higher one may be the true one. Only the nearest neighbours are listed, so longer bonds may be left out."], "caution": "Some of these results are doubtful; see the notes after them.", "values": {"host_band_gap_eV": 0.94, "stable_charges": [1, 0, -1], "further_charges_may_be_stable": true, "transition_levels": [{"charges": "+1/0", "above_valence_band_eV": 0.49, "below_conduction_band_eV": 0.45}, {"charges": "0/-1", "above_valence_band_eV": 0.76, "below_conduction_band_eV": 0.18}]}, "structure": {"cell": {"a": 5.771, "b": 5.806, "c": 5.87, "beta": 111.32}, "sites": [["Ir", "4e", 0.2278, 0.0011, 0.2085], ["P", "4e", 0.1654, 0.1235, 0.8119], ["P", "4e", 0.3422, 0.6183, 0.1298]], "relaxed_in": "r²SCAN", "starting_structure": "a calculated one from the Materials Project"}, "ground_state": {"method": "r²SCAN", "program": "our DFT code", "energy_above_hull_meV_per_atom": 0, "magnetic_order": "none"}, "notes_on_the_results": {"notes": ["Charges from +1 to −3 were calculated, in a supercell of 72 atoms whose images lie 11.0 Å apart. There, at one mean-value k-point, away from Γ, VASP relaxed 21 defect structures with PBEsol, and then, with r²SCAN, the best at each charge that the defect held. A relaxation stops, often at its first step in the second functional, once it is predicted to gain under 4 meV more in the first or 8 meV in the second, and that gain is counted. One that runs out of steps may have up to 50 meV left. The size correction (after Kumagai and Oba) uses a static permittivity of 20 to 22 by axis. Of two sites it is on the one that is lowest at a charge of +1, by 0.32 eV in PBEsol. Its other charges were started only there, and on another site its levels may differ.", "VASP then ran DD-RSH-CAM on five of the defect's structures and on the perfect cell, with the atoms held. Those are the states that were stable in r²SCAN or might become so, and the hybrid hasn't tested any other charge. The valence-band top is the perfect cell's highest level, moved by DD-RSH-CAM's own step from its k-point to the true top, and the gap of 0.9 eV is DD-RSH-CAM's by our DFT code. These values leave out spin–orbit coupling, which hardly changes the ground state's gap. The step from the perfect cell's highest filled level to the valence-band top is 0.23 eV, by two DD-RSH-CAM runs in our DFT code on r²SCAN's structures: the perfect supercell at its one k-point, and the crystal's own cell on a k-mesh. Having only one k-point shifts that level, usually downwards through the exact exchange, and counting the step from it cancels that error. DD-RSH-CAM's share of exact exchange falls from 100% at short range to 7% at long range, which is the inverse of the crystal's electronic permittivity, and is half way between at 0.3 Å. Where a band edge is made of d levels whose shell isn't full, DD-RSH-CAM's gap can be far too wide: by 1 to 3 eV in the monoxides from MnO to NiO (Liu et al., 2020, J. Phys.: Condens. Matter 32, 015502). In our tests it is 0.7 eV too wide in TiO₂, whose shell is empty, and in LiCoO₂, whose cobalt has no moment, it is 6.5 eV where HSE06 gives 4.2.", "A charge of −2 isn't counted, since its last carriers may belong to the host, and stay near the defect only in so small a cell. But it may be a real state of the defect.", "As the Fermi level rises through the gap, the defect's charge seems to go from +1 to 0, then −1, then −2. (+1/0) lies 0.49 eV above the valence-band top and 0.45 eV below the conduction-band bottom. (0/−1) lies 0.76 eV above the valence-band top and 0.18 eV below the conduction-band bottom. (−1/−2) isn't settled, and came out 0.87 eV above the valence-band top and 0.07 eV below the conduction-band bottom.", "Counting from the valence-band top, the study from r²SCAN's energies, in HSE06's gap of 1.2 eV, has (+1/0) at 0.78 eV. That puts (+1/0) 0.39 eV below HSE06's conduction-band bottom.", "At a charge of +1, it has 1 P at 1.68 Å and 3 Ir at 2.50 to 2.60 Å, where P had 1 P at 2.22 Å and 3 Ir at 2.41 Å, and lies 0.4 Å off the site. At a charge of 0, with one unpaired electron and 41% of the atoms' spin on one Ir, it has 1 P at 1.63 Å and 1 Ir at 2.44 Å, where P had 1 P at 2.22 Å and 3 Ir at 2.41 Å (of which 2 Ir are now 2.67 to 2.76 Å away), and lies 0.5 Å off the site. At a charge of −1, with two unpaired electrons and 45% of the atoms' spin on two Ir, it has 1 P at 1.61 Å and 1 Ir at 2.42 Å, where P had 1 P at 2.22 Å and 3 Ir at 2.41 Å (of which 2 Ir are now 2.70 to 2.79 Å away), and lies 0.5 Å off the site. At a charge of −2, with one unpaired electron and 42% of the atoms' spin on one Ir, it has 1 P at 1.61 Å and 2 Ir at 2.45 Å, where P had 1 P at 2.22 Å and 3 Ir at 2.41 Å (of which 1 Ir is now 2.86 Å away), and lies 0.5 Å off the site.", "At a charge of −1, DD-RSH-CAM leaves a force of 1.1 eV/Å, net of any in the perfect cell, on an atom, so that state might gain up to some tenths of an eV by relaxing.", "That near the conduction-band bottom, and at so high a charge, (−1/−2) may not lie in the gap at all, given the error of the correction for the cell's size. At a charge of −1 the extra electrons spread widely from each of the search's usual starting structures that settled in PBEsol, whose conduction band lies too low. So four distorted starting structures were relaxed again at a k-point where that band lies 0.10 eV higher. The lowest structure that kept those electrons localised gave no such state back at the usual k-point, with its atoms held. A DX centre isn't ruled out.", "The remaining notes are on the crystal's structure and ground state.", "At its size, the gap in r²SCAN is typically 20 to 40% too narrow, by our tests, and can be under half the real one."]}, "run_times": {"this_property": ["Our DFT code, r²SCAN DFPT permittivity and Born charges with their ground state (12 atoms, 80 k-points, further k-points of its own for the field's response): 23 s on 16 vCPUs (AMD EPYC).", "Our DFT code, RPA@r²SCAN dielectric matrix at one q-point with its ground state (12 atoms, 4 k-points, 764 empty bands, 150 eV screening cutoff): 15 s on 16 vCPUs (AMD EPYC).", "Our DFT code, DD-RSH-CAM single point (12 atoms, 80 k-points): 62 s on 16 vCPUs (AMD EPYC).", "Our DFT code, DD-RSH-CAM's screened stand-in single point with band energies (12 atoms, 80 k-points, bands at 5 k-points): 2.0 min on 16 vCPUs (AMD EPYC).", "Our DFT code, r²SCAN single point (12 atoms, 48 k-points): 7 s on 4 vCPUs (AMD EPYC).", "Our DFT code, HSE06 single point with band energies (12 atoms, 80 k-points, bands at 5 k-points): 1.7 min on 16 vCPUs (AMD EPYC).", "Our DFT code, r²SCAN single point with band energies (12 atoms, 96 k-points, bands at 4 k-points): 13 s on 4 vCPUs (AMD EPYC).", "Our DFT code, r²SCAN DFPT Γ-point phonons, permittivity and Born charges with their ground state (12 atoms, 80 k-points, further k-points of its own for the field's response): 34 s on 16 vCPUs (AMD EPYC).", "pydefect, finite-size charge corrections, 28 runs: 2 to 3 s each on 4 vCPUs (AMD EPYC), summing to 59 s.", "Our DFT code, DD-RSH-CAM single point of the perfect supercell for the step to the valence-band top (72 atoms, 1 k-point): 21 s on 16 vCPUs (Intel Xeon).", "Our DFT code, DD-RSH-CAM single point with band edges for the step to the valence-band top (12 atoms, 125 k-points): 22 s on 16 vCPUs (Intel Xeon).", "Its runs, timed or not, include those on the perfect crystal, and the semilocal search for the defect's structures."]}}